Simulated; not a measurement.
{"formula": "ScMg2Au3", "space_group": "P4/mmm", "property": "electric field gradients and quadrupole couplings", "method": {"name": "r²SCAN", "program": "dft", "known_error": "These runs use's own PAW data, which differ from the ground state's."}, "notes": ["The gradients are for atoms at rest. Vzz is the tensor's principal value of largest size. A coupling is the size of eQVzz/h, for the isotope's tabulated quadrupole moment Q (Stone, IAEA, INDC(NDS)-0833, 2021). A site's number counts its element's sites in the structure's order.", "Spin–orbit coupling is left out, which can move the gradients at and beside Au. In our tests it moved some heavy elements' by next to nothing, and Bi's in Bi₂Se₃ by over half."], "caution": "Some of these results are doubtful; see the notes after them.", "structure": {"cell": {"a": 3.285, "c": 10.088}, "sites": [["Sc", "1a", 0, 0, 0], ["Mg", "2g", 0, 0, 0.3378], ["Au", "1d", 0.5, 0.5, 0.5], ["Au", "2h", 0.5, 0.5, 0.172]], "relaxed_in": "r²SCAN", "starting_structure": "a calculated one from the Alexandria database"}, "values": {"sites": {"Sc": {"Vzz_1e21_V_per_m2": -0.55, "asymmetry": 0.0, "isotope": "45Sc", "quadrupole_coupling_size_MHz": 2.95, "highest_NQR_line_MHz": 0.633}, "Mg": {"Vzz_1e21_V_per_m2": 0.05, "asymmetry": 0.0, "isotope": "25Mg", "quadrupole_coupling_size_MHz": 0.227, "highest_NQR_line_MHz": 0.068}, "Au1": {"Vzz_1e21_V_per_m2": -4.58, "asymmetry": 0.0, "Vzz_axis": "along c", "isotope": "197Au", "quadrupole_coupling_size_MHz": 60.5, "highest_NQR_line_MHz": 30.3}, "Au2": {"Vzz_1e21_V_per_m2": -1.1, "asymmetry": 0.0, "Vzz_axis": "along c", "isotope": "197Au", "quadrupole_coupling_size_MHz": 14.6, "highest_NQR_line_MHz": 7.28}}}, "ground_state": {"method": "r²SCAN", "program": "dft", "energy_above_hull_meV_per_atom": 22, "magnetic_order": "none"}, "notes_on_the_results": {"notes": ["At Au1, a coarser mesh of k-points changes the gradient by 8%.", "At Au2, a coarser mesh of k-points changes the gradient by 8%.", "By Löwdin's projections in the DFT code, Au1's d orbitals hold 9.84 electrons, and dxy + dx²−y² − (dxz + dyz)/2 − dz² is 0.00, with z along the axis of Vzz; Au2's d orbitals hold 9.71 electrons, and dxy + dx²−y² − (dxz + dyz)/2 − dz² is 0.00, with z along the axis of Vzz. These counts move charge from anions to cations, so they compare only between sites with like neighbours, and to about 0.03 electron. A positive imbalance makes Vzz more positive, but uneven p orbitals, which aren't counted, often outweigh it.", "The gradient at Au1 and Au2 is less sure than the known error says. Those of linear gold(I) were 11 to 38% too small, and those of square-planar gold(III) up to 1.9 mm/s off, most of all where the measured one is near zero.", "At Sc and Mg, a coarser mesh of k-points may change the gradient by up to a quarter, or by 0.04 × 10²¹ V/m² where it is small.", "The remaining notes are on the crystal's structure and ground state.", "Another structure of this formula, one from Alexandria in space group P-3m1, lies 14 meV per atom below the crystal."]}, "run_times": {"this_property": ["r²SCAN single point with electric field gradients (6 atoms, 3,610 k-points): 1.7 min on 4 vCPUs (Intel Xeon).", "r²SCAN single point with electric field gradients on a coarser k-mesh as a check (6 atoms, 1,800 k-points): 13 s on 4 vCPUs (Intel Xeon).", "r²SCAN single point (6 atoms, 864 k-points): 19 s on 4 vCPUs (Intel Xeon).", "Together these used 9.0 vCPU-minutes."]}}